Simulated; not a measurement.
{"formula": "Sr2Pd6InSi", "space_group": "C2/m", "property": "plasma frequency and Fermi velocity", "method": {"name": "r²SCAN", "program": "The DFT code and BoltzTraP2 26.3.1", "known_error": "In our tests on 28 metals, its plasma frequencies missed the measured ones by 13% in the median and were mostly too high, most of all in the magnets Fe and FeSn, at 1.7 and 2.6 times the measured."}, "notes": ["BoltzTraP2 interpolated the bands from 699 irreducible k-points. The sums over the Fermi surface are at 300 K, without spin–orbit coupling. The plasma frequency is Drude's, unscreened. All electrons are taken to have one mean free path λ, which isn't calculated. Correlations that make electrons heavier are left out."], "values": {"plasma_frequency_eV": 3.25, "rms_fermi_velocity_1e5_m_per_s": 5.2, "resistivity_times_mean_free_path_1e-16_ohm_m2": 26.3, "lowest_plasma_frequency_eV": 2.79, "highest_plasma_frequency_eV": 3.64, "resistivity_times_mean_free_path_along_best_axis_1e-16_ohm_m2": 21.3, "resistivity_times_mean_free_path_along_worst_axis_1e-16_ohm_m2": 32.2}, "structure": {"cell": {"a": 11.717, "b": 5.694, "c": 8.242, "beta": 128.44}, "sites": [["Sr", "4i", 0.2562, 0, 0.7927], ["Pd", "4i", 0.2537, 0, 0.385], ["Pd", "8j", 0.0199, 0.2456, 0.2937], ["In", "2a", 0, 0, 0], ["Si", "2d", 0, 0.5, 0.5]], "relaxed_in": "r²SCAN", "starting_structure": "a calculated one from the Alexandria database"}, "ground_state": {"method": "r²SCAN", "program": "dft", "energy_above_hull_meV_per_atom": 84, "magnetic_order": "none"}, "notes_on_the_results": {"notes": ["The plasma frequency is 3.64 eV at 8° from [10−1], 3.27 along b and 2.79 at 16° from [101], with a root mean square of 3.25. On their own k-mesh, these sums have 0.32 states per eV and atom at the Fermi level.", "The resistivity times λ is 21.3 × 10⁻¹⁶ Ω m² at 9° from [10−1], 27.6 along b and 32.2 at 16° from [101], with a harmonic mean of 26.3."]}, "run_times": {"this_property": ["r²SCAN single point with band energies, 5 runs (10 atoms, 240 k-points): from 13 s (bands at 106 k-points) to 30 s (bands at 320 k-points) on 16 vCPUs (AMD EPYC), summing to 2.0 min.", "BoltzTraP2, band interpolation and Boltzmann transport, 3 runs (10 atoms, 5 bands): from 3 s (106 irreducible k-points) to 4 s (699 irreducible k-points) on 4 vCPUs (AMD EPYC), summing to 10 s.", "Together these used 33 vCPU-minutes."]}}